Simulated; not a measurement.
{"formula": "SrCa(CO3)2", "space_group": "Pmc2_1", "property": "point defect", "of": {"defect": "O vacancy", "site": ["O", "2b", 0.5, 0.1504, 0.881]}, "method": {"name": "HSE06 supercell at one k-point, with the atoms held where r²SCAN left them after a search in PBEsol, and corrected for its size", "program": "VASP 6.6.1, with our DFT code for the band gap and the permittivities, and pydefect 0.10.1 for the correction", "known_error": "Seven anion vacancies' levels were 0.5 eV from measured ones on average."}, "notes": ["The remaining notes are on the crystal's structure and ground state.", "The gap in r²SCAN is typically 20 to 30% too narrow, by our tests."], "caution": "Some of these results are doubtful; see the notes after them.", "structure": {"cell": {"a": 5.246, "b": 6.393, "c": 7.343}, "sites": [["Sr", "2a", 0, 0.1115, 0], ["Ca", "2b", 0.5, 0.4823, 0.2947], ["C", "2a", 0, 0.4139, 0.5835], ["C", "2b", 0.5, 0.0383, 0.3222], ["O", "2a", 0, 0.2436, 0.6702], ["O", "2b", 0.5, 0.1504, 0.881], ["O", "4c", 0.211, 0.4923, 0.041], ["O", "4c", 0.2884, 0.1372, 0.2967]], "relaxed_in": "r²SCAN", "starting_structure": "a calculated one from the Materials Project"}, "values": {"host_band_gap_eV": 6.79, "stable_charges": [2, 1, 0, -1, -2], "transition_levels": [{"charges": "+2/+1", "above_valence_band_eV": 2.18, "below_conduction_band_eV": 4.6}, {"charges": "+1/0", "above_valence_band_eV": 2.73, "below_conduction_band_eV": 4.06}, {"charges": "0/-1", "above_valence_band_eV": 5.94, "below_conduction_band_eV": 0.84}, {"charges": "-1/-2", "above_valence_band_eV": 6.68, "below_conduction_band_eV": 0.11}]}, "ground_state": {"method": "r²SCAN", "program": "our DFT code", "energy_above_hull_meV_per_atom": 3, "magnetic_order": "none"}, "notes_on_the_results": {"notes": ["Charges from +2 to −2 were calculated, in a supercell of 80 atoms whose images lie 10.5 Å apart. There, at one mean-value k-point, away from Γ, VASP relaxed eleven defect structures with PBEsol, and then, with r²SCAN, the best at each charge that the defect held. A relaxation stops, often at its first step in the second functional, once it is predicted to gain under 4 meV more in the first or 8 meV in the second, and that gain is counted. One that runs out of steps may have up to 50 meV left. The size correction (after Kumagai and Oba) uses a static permittivity of 6.3 to 9.4 by axis. Of two sites it is on the one that is lowest at a charge of +2, by 0.53 eV in PBEsol. Its other charges were started only there, and on another site its levels may differ. Of the four sites that O has, only three were calculated.", "VASP then ran HSE06 on five of the defect's structures and on the perfect cell, with the atoms held. Those are the states that were stable in r²SCAN or might become so, and the hybrid hasn't tested any other charge. The valence-band top is the perfect cell's highest level, moved by r²SCAN's step from its k-point to the true top, and the gap of 6.8 eV is HSE06's by our DFT code.", "As the Fermi level rises through the gap, the defect's charge goes from +2 to +1, then 0, then −1, then −2. (+2/+1) lies 2.18 eV above the valence-band top and 4.60 eV below the conduction-band bottom. (+1/0) lies 2.73 eV above the valence-band top and 4.06 eV below the conduction-band bottom. (0/−1) lies 5.94 eV above the valence-band top and 0.84 eV below the conduction-band bottom. (−1/−2) lies 6.68 eV above the valence-band top and 0.11 eV below the conduction-band bottom.", "Counting from the valence-band top, the study from r²SCAN's energies, in the same gap, has (+2/+1) at 2.08 eV; (+1/0) at 2.68 eV; (0/−1) at 5.75 eV; (−1/−2) at 6.53 eV.", "At a charge of +2, its nearest C (at first 1.28 Å away) moves about 0.45 Å outwards. At a charge of +1, with one unpaired electron and 96% of the atoms' spin on one C and two O, its nearest C (at first 1.28 Å away) moves about 0.05 Å outwards. At a charge of 0, its nearest C (at first 1.28 Å away) moves about 0.15 Å inwards. At a charge of −1, with one unpaired electron and 57% of the atoms' spin on one C, its nearest C (at first 1.28 Å away) moves about 0.25 Å inwards. At a charge of −2, its nearest C (at first 1.28 Å away) moves about 0.1 Å inwards.", "It didn't settle on every site, so a lower one may have been missed. That near the conduction-band bottom, and at so high a charge, (−1/−2) may not lie in the gap at all, given the error of the correction for the cell's size.", "In the study in r²SCAN, the last electron at a charge of −1 and −2 is bound hardly more deeply, if at all, than one that traps itself in the perfect crystal, which gains 1.77 eV with its self-interaction avoided. So it may belong or pass to the host, and those charges may not be stable. HSE06 often makes so wide a gap too narrow, by a few tenths of an eV or, in the widest, by over 2 eV, so levels may lie further from one edge or both than is given, and one just inside the true gap may be missed."]}, "run_times": {"this_property": ["Our DFT code, r²SCAN single point (20 atoms, 54 k-points): 20 s on 4 vCPUs (AMD EPYC).", "Our DFT code, HSE06 single point with band energies (20 atoms, 24 k-points, bands at 2 k-points): 55 s on 16 vCPUs (AMD EPYC).", "Our DFT code, r²SCAN single point with band energies (20 atoms, 72 k-points, bands at 4 k-points): 20 s on 4 vCPUs (AMD EPYC).", "Our DFT code, r²SCAN DFPT Γ-point phonons, permittivity and Born charges with their ground state (20 atoms, 54 k-points, further k-points of its own for the field's response): 51 s on 16 vCPUs (AMD EPYC).", "pydefect, finite-size charge corrections, 17 runs: 2 s each on 4 vCPUs (AMD EPYC), summing to 34 s.", "Its runs, timed or not, include those on the perfect crystal, and the semilocal search for the defect's structures."]}}